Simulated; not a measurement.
{"formula": "RbTlSbF5", "space_group": "Cmcm", "property": "spin–orbit splittings at the band edges", "method": {"name": "r²SCAN with spin–orbit coupling", "program": "dft", "known_error": "In our tests on 11 semiconductors with no atom heavier than tellurium, r²SCAN's split-off energies were typically 5% under the measured ones (in Carrier and Wei, arXiv:cond-mat/0403409), while its gaps are usually too narrow, and its spin splittings have had only one test against measurement (Sakano et al., arXiv:1205.3005)."}, "notes": ["The bands, and so the gap, were made self-consistent with spin–orbit coupling, with no atom moved.", "The crystal has an inversion, which with time reversal keeps every level twofold, so no band's spins are split.", "The remaining notes are on the crystal's structure and ground state.", "Without spin–orbit coupling, the gap in r²SCAN of a halide of Tl or Pb is typically about 10% too narrow.", "With spin–orbit coupling a gap in r²SCAN is usually too narrow, so it needn't be nearer the real one than the gap without."], "structure": {"cell": {"a": 6.347, "b": 13.572, "c": 6.943}, "sites": [["Rb", "4c", 0, 0.0594, 0.25], ["Tl", "4c", 0, 0.7454, 0.25], ["Sb", "4c", 0, 0.4116, 0.25], ["F", "4c", 0, 0.2672, 0.25], ["F", "16h", 0.2368, 0.3833, 0.048]], "relaxed_in": "r²SCAN", "starting_structure": "a calculated one, made by putting other elements into a structure from the Materials Project or the Crystallography Open Database and relaxing it with the learned potential PET-OMat"}, "values": {"r²SCAN_gap_without_the_coupling_eV": 4.64, "r²SCAN_gap_with_the_coupling_eV": 4.43, "valence_top_at": "Γ", "conduction_bottom_at": "Γ", "valence_spin_splitting_meV": 0, "valence_spin_splitting_coefficient_α_eV_Å": 0, "conduction_spin_splitting_meV": 0, "conduction_spin_splitting_coefficient_α_eV_Å": 0}, "ground_state": {"method": "r²SCAN", "program": "dft", "energy_above_hull_meV_per_atom": 20, "magnetic_order": "none"}, "notes_on_the_results": {"notes": ["Without the coupling, neither edge is a threefold level that lies clear of the other bands, so no split-off energy is given.", "The remaining notes are on the crystal's structure and ground state.", "The crystal lies 20 meV per atom above another structure of this formula, one from our own calculations in space group Cmcm too but with its atoms arranged differently."]}, "run_times": {"this_property": ["r²SCAN+SOC single point with band energies (16 atoms, 36 k-points, with a search for the band edges over many further k-points): 9 s on 16 vCPUs (AMD EPYC)."]}}